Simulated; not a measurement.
{"formula": "InAlF4", "space_group": "C2/m", "property": "relaxed structure and formation energy", "method": {"name": "r²SCAN+rVV10", "program": "dft", "known_error": "On layered crystals in our tests, it missed measured formation enthalpies by 0.08 eV per atom and volumes by 1.9% on average; but in 131 F-rich crystals, r²SCAN+rVV10, mostly without a U, made every volume smaller than the measured one, by 6% on average. Its competing phases and elements may have used any of our builds. Put on one zero, their energies agreed within 0.13 meV per atom in nine of ten, but about one magnetic run in fifty ended in another state."}, "notes": ["The hull is built from a list of measured and predicted phases of these elements, in the same method. Most of those were relaxed by a learned potential and then loosely by DFT, which in a few left the potential's cell as it was.", "A label such as F1 counts that element's sites, in the structure's order.", "The formation energy is relative to fcc In, fcc Al and F₂ molecules.", "The gap of a halide in r²SCAN+rVV10 is typically 25 to 35% too narrow, by our tests."], "structure": {"cell": {"a": 12.509, "b": 5.609, "c": 5.154, "beta": 97.31}, "sites": [["In", "4i", 0.2346, 0, 0.6956], ["Al", "4g", 0, 0.2503, 0], ["F", "4i", 0.0127, 0, 0.2327], ["F", "4i", 0.4836, 0, 0.7671], ["F", "8j", 0.1413, 0.2505, 0.9923]], "relaxed_in": "r²SCAN+rVV10", "before_relaxation": {"source": "a calculated one from the Alexandria database", "space_group": "P-1", "cell": {"a": 5.744, "b": 6.112, "c": 7.068, "alpha": 72.33, "beta": 66.65, "gamma": 83.01}, "sites": [["In", "2i", 0.2473, 0.2323, 0.0735], ["Al", "2i", 0.2506, 0.5002, 0.4997], ["F", "2i", 0.0018, 0.2924, 0.5524], ["F", "2i", 0.115, 0.5027, 0.775], ["F", "2i", 0.3847, 0.4993, 0.224], ["F", "2i", 0.4982, 0.2925, 0.5585]]}}, "values": {"formation_energy_eV_per_atom": -3.161, "energy_above_hull_meV_per_atom": 76, "cohesive_energy_eV_per_atom": 4.82, "band_gap_eV": 2.27, "gap_is_direct": false, "least_direct_gap_eV": 2.35, "density_g_per_cm3": 4.03, "volume_Å3_per_atom": 14.95, "magnetic_order": "none", "dimensions_of_bonding": 2, "is_polar": false, "nearest_neighbours_Å": {"Al–F": 1.77, "In–F": 2.48}, "neighbours": {"In": "4 F (2 at 2.48 and 2 at 2.51 Å) [InF₄, all to one side, with angles of 66, 68, 69 and 103°]", "Al": "6 F (2 at 1.77 and 4 at 1.84 Å) [AlF₆ octahedron, angles 81 to 99°]", "F1": "2 Al at 1.84 Å (99° apart)", "F2": "2 Al at 1.84 Å (99° apart)", "F3": "1 Al at 1.77 Å and 2 In at 2.48 and 2.51 Å"}, "shortest_distances_of_other_pairs_Å": {"Al–Al": 2.8, "In–In": 3.5, "In–Al": 3.76}, "lowest_mixture_of_other_formulas": [{"formula": "AlF3", "space_group": "R-3c", "share_of_atoms": 0.667, "formation_energy_eV_per_atom": -3.908, "structure_is_from": "the Materials Project"}, {"formula": "InF3", "space_group": "Pnma", "share_of_atoms": 0.222, "formation_energy_eV_per_atom": -2.841, "structure_is_by_analogy": true}, {"formula": "In", "share_of_atoms": 0.111}], "energy_above_that_mixture_meV_per_atom": 76}, "notes_on_the_results": {"notes": ["DFT reaches this structure both by itself and after a learned potential has taken the relaxation's first steps. No distortion of lower symmetry was looked for, except any that an order of spins or orbitals brings, so the crystal may be unstable against one.", "The crystal's relaxation began in space group P-1 with 12 atoms in the primitive cell, and ended within 0.03 Å of the higher symmetry of space group C2/m.", "Through its 4 F, In shares edges with 2 In, and corners with 4 Al. Through its 6 F, Al shares edges with 2 Al, and corners with 4 In.", "The strongest bonds, judged by their lengths, form layers, and the shortest contact between those is F–F at 2.81 Å.", "Another structure of this formula, one built by analogy with a form of TlAlF₄, in space group C2/c, lies 53 meV per atom below the crystal. That structure has a formation energy of −3.214 eV per atom and 13.1 Å³ per atom, and is listed with 12 atoms in its primitive cell. On its own mesh of k-points, that structure's gap is 2.7 eV in r²SCAN+rVV10.", "The InF₃ in the mixture lies 9 meV per atom below a measured form, which is in space group R-3c (COD 1535574).", "No moments survive from a start with parallel spins.", "The band gap is indirect, from the zone-boundary point k = (1, 0, 0) to a point near k = (0.98, 0.09, 0). At their nearest, the two edges' k-points lie 0.10 Å⁻¹ apart. The least direct gap lies at a point near k = (0.98, 0.04, 0). Here k is in the reciprocal axes of the conventional cell."]}, "run_times": {"relaxation_and_ground_state": ["The learned potential PET-MAD, first guess at the structure, which DFT may not use (12 atoms): 17 s on 4 vCPUs (AMD EPYC).", "r²SCAN+rVV10 single point, 2 runs (12 atoms, 48 k-points, spin-polarised): 6 to 7 s each on 16 vCPUs.", "r²SCAN+rVV10 relaxation, 5 runs (12 atoms): from 4 s (36 k-points, 4 steps) to 11 s (36 k-points, 8 steps) on 16 vCPUs (AMD EPYC), summing to 42 s.", "r²SCAN+rVV10 single point with band energies, 3 runs (12 atoms, 60 k-points): from 6 s to 13 s (both of those: bands at 33 k-points) on 16 vCPUs (Intel Xeon), summing to 29 s.", "Together these used 24 vCPU-minutes."]}}